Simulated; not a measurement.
{"formula": "Hf2CuGe4", "space_group": "Cmcm", "property": "electric field gradients and quadrupole couplings", "method": {"name": "r²SCAN", "program": "dft", "known_error": "In our tests on 74 crystals, 83 quadrupole couplings of various elements lay typically 10% from the measured ones, and within 25% four times in five, though small ones can be far off."}, "notes": ["The gradients are for atoms at rest. Vzz is the tensor's principal value of largest size. A coupling is the size of eQVzz/h, for the isotope's tabulated quadrupole moment Q (Stone, IAEA, INDC(NDS)-0833, 2021). A site's number counts its element's sites in the structure's order.", "Spin–orbit coupling is left out, which can move the gradients at and beside Hf. In our tests it moved some heavy elements' by next to nothing, and Bi's in Bi₂Se₃ by over half."], "values": {"sites": {"Hf1": {"Vzz_1e21_V_per_m2": -2.39, "asymmetry": 0.43, "isotope": "177Hf", "quadrupole_coupling_size_MHz": 194, "highest_NQR_line_MHz": 40.9}, "Hf2": {"Vzz_1e21_V_per_m2": -1.0, "asymmetry": 0.56, "isotope": "177Hf", "quadrupole_coupling_size_MHz": 81.3, "highest_NQR_line_MHz": 16.8}, "Cu": {"Vzz_1e21_V_per_m2": 1.51, "asymmetry": 0.01, "Vzz_axis": "along b", "isotope": "63Cu", "quadrupole_coupling_size_MHz": 8.03, "highest_NQR_line_MHz": 4.02}, "Ge1": {"Vzz_1e21_V_per_m2": 9.47, "asymmetry": 0.03, "isotope": "73Ge", "quadrupole_coupling_size_MHz": 44.9, "highest_NQR_line_MHz": 7.48}, "Ge2": {"Vzz_1e21_V_per_m2": 14.6, "asymmetry": 0.43, "isotope": "73Ge", "quadrupole_coupling_size_MHz": 69.1, "highest_NQR_line_MHz": 11.3}, "Ge3": {"Vzz_1e21_V_per_m2": -12.5, "asymmetry": 0.09, "isotope": "73Ge", "quadrupole_coupling_size_MHz": 59.1, "highest_NQR_line_MHz": 9.85}, "Ge4": {"Vzz_1e21_V_per_m2": -12.6, "asymmetry": 0.15, "isotope": "73Ge", "quadrupole_coupling_size_MHz": 59.7, "highest_NQR_line_MHz": 9.93}}}, "structure": {"cell": {"a": 3.775, "b": 33.228, "c": 3.754}, "sites": [["Hf", "4c", 0, 0.0479, 0.25], ["Hf", "4c", 0, 0.3222, 0.25], ["Cu", "4c", 0, 0.7499, 0.25], ["Ge", "4c", 0, 0.2024, 0.25], ["Ge", "4c", 0, 0.473, 0.25], ["Ge", "4c", 0, 0.6132, 0.25], ["Ge", "4c", 0, 0.8865, 0.25]], "relaxed_in": "r²SCAN", "starting_structure": "a measured one from the Crystallography Open Database"}, "ground_state": {"method": "r²SCAN", "program": "dft", "energy_above_hull_meV_per_atom": 0, "magnetic_order": "none"}, "notes_on_the_results": {"notes": ["By Löwdin's projections, Cu's d orbitals hold 9.70 electrons, and dxy + dx²−y² − (dxz + dyz)/2 − dz² is +0.03, with z along the axis of Vzz. These counts move charge from anions to cations, so they compare only between sites with like neighbours, and to about 0.03 electron. A positive imbalance makes Vzz more positive, but uneven p orbitals, which aren't counted, often outweigh it.", "At Hf1, Hf2, Ge1, Ge2, Ge3 and Ge4, a coarser mesh of k-points may change the gradient by up to a quarter, or by 0.04 × 10²¹ V/m² where it is small."]}, "run_times": {"this_property": ["r²SCAN single point with electric field gradients, 2 runs (14 atoms): 25 s (400 k-points) and 39 s (784 k-points) on 16 vCPUs (AMD EPYC).", "r²SCAN single point (14 atoms, 400 k-points): 33 s on 16 vCPUs (AMD EPYC).", "Together these used 26 vCPU-minutes."]}}